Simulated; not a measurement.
{"formula": "CdInSbTe", "space_group": "R3m", "property": "surface energy and band edges", "of": {"face": "(0 1 -1 8)", "terminations": ["CdInSbTe, with CdInSbTe at 2.31 Å beneath it as cut", "CdInSbTe, with CdInSbTe at 2.31 Å beneath it as cut"]}, "method": {"name": "r²SCAN+rVV10 on a slab, with HSE06 for the band edges that are marked so", "program": "dft", "known_error": "In our tests on ten faces, ionisation energies were on average 0.4 eV off in HSE06 and 0.8 in r²SCAN, and up to 1.1 and 1.7 too low (MgO), and seven faces' affinities 0.3 and 0.4 eV off on average, and up to 0.9 and 1.2; the surface energy is untested."}, "notes": ["The cut breaks 1.7 Cd–Sb (2.79 Å), 1.7 Cd–Te (2.85 Å), 1.7 In–Sb (2.81 Å) and 1.7 In–Te (2.85 Å) bonds per nm², for the two new faces together.", "The slab's two sides end in the same planes, but their atoms may lie differently, so its energy and stress are their means, and any pair of numbers has one for each.", "The slab is bare and stoichiometric. A learned potential (PET-OMat) chose its cut and starting positions, from which r²SCAN+rVV10 relaxed it, with its middle held. A reconstruction may have been missed.", "The remaining notes are on the crystal's structure and ground state.", "The ground state's two gaps alone don't show whether spin–orbit coupling has inverted the bands.", "Without spin–orbit coupling, a narrow gap in r²SCAN+rVV10 of a compound of Sb, Te, Hg or Tl can be too wide as well as too narrow.", "With spin–orbit coupling a gap in r²SCAN+rVV10 is usually too narrow, unless the bands are inverted, so it needn't be nearer the real one than the gap without."], "caution": "Some of these results are doubtful; see the notes after them.", "values": {"mean_surface_energy_J_per_m2": 0.46, "ionisation_energy_eV": [4.94, 5.11], "electron_affinity_eV": [4.42, 4.58], "ionisation_energy_hse06_eV": [5.08, 5.27], "electron_affinity_hse06_eV": [4.26, 4.45], "mean_tensile_surface_stress_averaged_over_directions_N_per_m": 0.4, "outer_atoms_move_out_from_slab_middle_A": [{"In": -0.69, "Te": 0.28, "Sb": 0.24, "Cd": -0.47}, {"In": -0.45, "Te": 0.15, "Sb": 0.38, "Cd": -0.72}]}, "structure": {"cell": {"a": 4.605, "c": 22.666}, "sites": [["Cd", "3a", 0, 0, 0], ["In", "3a", 0, 0, 0.4961], ["Sb", "3a", 0, 0, 0.123], ["Te", "3a", 0, 0, 0.6217]], "relaxed_in": "r²SCAN+rVV10", "starting_structure": "a calculated one, made by putting other elements into a structure from the Materials Project or the Crystallography Open Database and relaxing it with the learned potential PET-OMat", "slab": {"atoms": 40, "thickness_A": 23.1, "surface_cell": {"a": 4.6, "b": 13.04, "gamma": 90.0}}}, "ground_state": {"method": "r²SCAN+rVV10", "program": "dft", "energy_above_hull_meV_per_atom": 17, "magnetic_order": "none"}, "notes_on_the_results": {"notes": ["The values leave out spin–orbit coupling, which takes the crystal's gap from 0.52 to 0.29 eV, and can move both band edges. If it inverts the bands, the real face may have states that cross the gap."]}, "run_times": {"this_property": ["The learned potential PET-OMat, first guess at the structure, which DFT may not use (4 atoms): 9 s on 4 vCPUs (AMD EPYC).", "The learned potential PET-OMat, screening and relaxations of candidate slabs, 3 runs (at most 128 atoms): from 29 s (1 face) to 2.1 min (12 faces) on 16 vCPUs (Intel Xeon), summing to 3.3 min.", "r²SCAN+rVV10 relaxation in a fixed cell (28 atoms, 9 k-points, cell with vacuum, 4 steps): 48 s on 4 vCPUs (AMD EPYC 9R45).", "r²SCAN+rVV10 relaxation in a fixed cell, 5 runs (cell with vacuum): from 30 s (28 atoms, 10 k-points, 4 steps) to 1.9 min (24 atoms, 40 k-points, 4 steps) on 16 vCPUs (AMD EPYC), summing to 5.0 min.", "r²SCAN+rVV10 relaxation in a fixed cell (40 atoms, 10 k-points, cell with vacuum, 5 steps): 6 s on one H100 GPU.", "r²SCAN+rVV10 single point, 15 runs: from 15 s (16 atoms, 15 k-points, cell with vacuum) to 4.1 min (48 atoms, 42 k-points, cell with vacuum) on 16 vCPUs (AMD EPYC), summing to 17 min.", "r²SCAN+rVV10 single point, 5 runs: from 17 s (4 atoms, 315 k-points) to 1.8 min (4 atoms, 1,428 k-points) on 4 vCPUs, summing to 3.5 min.", "r²SCAN+rVV10 single point with band energies, 2 runs (40 atoms, cell with vacuum): 2.0 min (16 k-points, bands at 20 k-points) and 2.2 min (21 k-points, bands at 18 k-points) on 16 vCPUs (AMD EPYC).", "r²SCAN+rVV10 single point with band energies, 2 runs (4 atoms, bands at 1 k-point): 9 s (196 k-points) and 11 s (108 k-points) on 4 vCPUs.", "HSE06 single point (4 atoms, 108 k-points): 15 s on 16 vCPUs (AMD EPYC).", "HSE06 single point, 3 runs (cell with vacuum): from 12 min (16 atoms, 15 k-points) to 16 min (28 atoms, 8 k-points) on 16 vCPUs (AMD EPYC), summing to 41 min.", "Together these used 19 vCPU-hours and 6 s of an H100.", "These runs were for 4 cuts of its faces together."]}}